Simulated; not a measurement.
{"series": "Permittivity and gap: Ruddlesden–Popper Sr₄M₃O₁₀, as a (001) film at 0% biaxial strain", "what_changes": "M", "about": "These values are gathered from the members' own records, and the series may have further members that aren't given here. A pair of members is compared in the methods that have both. The methods disagree on it if two put it in opposite orders, each by more than any stated margin, and it's otherwise too close to tell if one is within that margin. Signs are counted likewise. A percentage is null where the mean size is within the margin. Agreement between methods doesn't show that they're right.", "quantities": [{"quantity": "1000 over the static permittivity normal to the film", "methods_and_checks": [{"for": ["Hf", "Zr"], "about": "DFT in VASP at 0 K, in small ordered cells, from structures that the learned potential PET-MAD proposed. Each functional has its own relaxations. A ferroelectric cell's permittivity is that of one frozen domain. So a dopant or strain that makes it more polar can lower it here, and yet raise it at room temperature, by bringing the Curie point nearer. No such permittivity has a check against measurements. Of the checks against measurements that bear on such cells, r²SCAN+rVV10 passed 2 and missed 1, as the members' records say."}, {"for": ["Ti"], "about": "DFT in VASP at 0 K, in small ordered cells, from structures that the learned potential PET-MAD proposed. Each functional has its own relaxations. A ferroelectric cell's permittivity is that of one frozen domain. So a dopant or strain that makes it more polar can lower it here, and yet raise it at room temperature, by bringing the Curie point nearer. No such permittivity has a check against measurements. Of the checks against measurements that bear on such cells, r²SCAN+rVV10 passed 2 and missed 3, as the members' records say."}], "members": [{"member": "Hf", "note": "Its own record lists a doubt.", "r²SCAN+rVV10": 52.9, "PBEsol": 49.6, "LDA": 52.0}, {"member": "Ti", "note": "Its own record lists a doubt.", "r²SCAN+rVV10": 26.4, "PBEsol": 25.1, "LDA": 28.2}, {"member": "Zr", "note": "Its own record lists a doubt.", "r²SCAN+rVV10": 47.6, "PBEsol": 44.9, "LDA": 48.1}], "agreement": {"margin": 0.5, "all methods": {"on_each_member's_sign": {"agree": 3, "disagree": 0}, "on_each_pair's_order": {"agree": 3, "disagree": 0}}, "PBEsol against r²SCAN+rVV10": {"on_each_member's_sign": {"agree": 3, "disagree": 0}, "on_each_pair's_order": {"agree": 3, "disagree": 0}, "mean_difference": -2.43, "mean_absolute_difference_as_percent_of_the_mean_size": 5.8, "mean_absolute_difference_in_changes_between_members_as_percent_of_their_mean_size": 7.5}, "LDA against r²SCAN+rVV10": {"on_each_member's_sign": {"agree": 3, "disagree": 0}, "on_each_pair's_order": {"agree": 3, "disagree": 0}, "mean_difference": 0.467, "mean_absolute_difference_as_percent_of_the_mean_size": 2.5, "mean_absolute_difference_in_changes_between_members_as_percent_of_their_mean_size": 10.2}}}, {"quantity": "1000 over the mean static permittivity", "methods_and_checks": [{"for": ["Hf", "Zr"], "about": "DFT in VASP at 0 K, in small ordered cells, from structures that the learned potential PET-MAD proposed. Each functional has its own relaxations. A ferroelectric cell's permittivity is that of one frozen domain. So a dopant or strain that makes it more polar can lower it here, and yet raise it at room temperature, by bringing the Curie point nearer. No such permittivity has a check against measurements. Of the checks against measurements that bear on such cells, r²SCAN+rVV10 passed 2 and missed 1, as the members' records say."}, {"for": ["Ti"], "about": "DFT in VASP at 0 K, in small ordered cells, from structures that the learned potential PET-MAD proposed. Each functional has its own relaxations. A ferroelectric cell's permittivity is that of one frozen domain. So a dopant or strain that makes it more polar can lower it here, and yet raise it at room temperature, by bringing the Curie point nearer. No such permittivity has a check against measurements. Of the checks against measurements that bear on such cells, r²SCAN+rVV10 passed 2 and missed 3, as the members' records say."}], "members": [{"member": "Hf", "note": "Its own record lists a doubt.", "r²SCAN+rVV10": 40.1, "PBEsol": 38.0, "LDA": 40.9}, {"member": "Ti", "note": "Its own record lists a doubt.", "r²SCAN+rVV10": 5.4, "PBEsol": 2.0, "LDA": 6.8}, {"member": "Zr", "note": "Its own record lists a doubt.", "r²SCAN+rVV10": 34.8, "PBEsol": 33.0, "LDA": 36.8}], "agreement": {"margin": 0.5, "all methods": {"on_each_member's_sign": {"agree": 3, "disagree": 0}, "on_each_pair's_order": {"agree": 3, "disagree": 0}}, "PBEsol against r²SCAN+rVV10": {"on_each_member's_sign": {"agree": 3, "disagree": 0}, "on_each_pair's_order": {"agree": 3, "disagree": 0}, "mean_difference": -2.43, "mean_absolute_difference_as_percent_of_the_mean_size": 9.1, "mean_absolute_difference_in_changes_between_members_as_percent_of_their_mean_size": 4.6}, "LDA against r²SCAN+rVV10": {"on_each_member's_sign": {"agree": 3, "disagree": 0}, "on_each_pair's_order": {"agree": 3, "disagree": 0}, "mean_difference": 1.4, "mean_absolute_difference_as_percent_of_the_mean_size": 5.2, "mean_absolute_difference_in_changes_between_members_as_percent_of_their_mean_size": 3.5}}}, {"quantity": "the permittivity between fields of ±1 MV/cm normal to the film", "methods_and_checks": [{"for": ["Hf", "Zr"], "about": "DFT in VASP at 0 K, in small ordered cells, from structures that the learned potential PET-MAD proposed. Each functional has its own relaxations. For such cells it has no check against measurements."}, {"for": ["Ti"], "about": "DFT in VASP at 0 K, in small ordered cells, from structures that the learned potential PET-MAD proposed. Each functional has its own relaxations. Of the checks against measurements that bear on such cells, r²SCAN+rVV10 passed none and missed 1, as the members' records say."}], "members": [{"member": "Hf", "note": "Its own record lists a doubt.", "r²SCAN+rVV10": 18.9, "PBEsol": 20.2, "LDA": 19.2}, {"member": "Ti", "note": "Its own record lists a doubt.", "r²SCAN+rVV10": 37.8, "PBEsol": 39.8, "LDA": 35.5}, {"member": "Zr", "note": "Its own record lists a doubt.", "r²SCAN+rVV10": 21.0, "PBEsol": 22.3, "LDA": 20.8}], "agreement": {"margin": 1.1, "all methods": {"on_each_member's_sign": {"agree": 3, "disagree": 0}, "on_each_pair's_order": {"agree": 3, "disagree": 0}}, "PBEsol against r²SCAN+rVV10": {"on_each_member's_sign": {"agree": 3, "disagree": 0}, "on_each_pair's_order": {"agree": 3, "disagree": 0}, "mean_difference": 1.53, "mean_absolute_difference_as_percent_of_the_mean_size": 5.9, "mean_absolute_difference_in_changes_between_members_as_percent_of_their_mean_size": 3.7}, "LDA against r²SCAN+rVV10": {"on_each_member's_sign": {"agree": 3, "disagree": 0}, "on_each_pair's_order": {"agree": 3, "disagree": 0}, "mean_difference": -0.733, "mean_absolute_difference_as_percent_of_the_mean_size": 3.6, "mean_absolute_difference_in_changes_between_members_as_percent_of_their_mean_size": 13.8}}}, {"quantity": "the gap, in eV", "methods_and_checks": ["DFT in VASP at 0 K, in small ordered cells, from structures that the learned potential PET-MAD proposed. Each functional has its own relaxations, but for the hybrids and any G₀W₀, which are on the r²SCAN+rVV10 structures. Of the checks against measurements that bear on such cells, HSE06 passed 1 and missed none, as the members' records say."], "members": [{"member": "Hf", "note": "Its own record lists a doubt.", "r²SCAN+rVV10": 4.76, "PBEsol": 4.17, "LDA": 4.17, "HSE06": 5.83, "dielectric-dependent hybrid": 6.43}, {"member": "Ti", "note": "Its own record lists a doubt.", "r²SCAN+rVV10": 2.27, "PBEsol": 1.88, "LDA": 1.88, "HSE06": 3.4, "dielectric-dependent hybrid": 3.45}, {"member": "Zr", "note": "Its own record lists a doubt.", "r²SCAN+rVV10": 4.3, "PBEsol": 3.75, "LDA": 3.79, "HSE06": 5.36, "dielectric-dependent hybrid": 5.88}], "agreement": {"margin": 0.02, "all methods": {"on_each_member's_sign": {"agree": 3, "disagree": 0}, "on_each_pair's_order": {"agree": 3, "disagree": 0}}, "PBEsol against r²SCAN+rVV10": {"on_each_member's_sign": {"agree": 3, "disagree": 0}, "on_each_pair's_order": {"agree": 3, "disagree": 0}, "mean_difference": -0.51, "mean_absolute_difference_as_percent_of_the_mean_size": 13.5, "mean_absolute_difference_in_changes_between_members_as_percent_of_their_mean_size": 8.0}, "LDA against r²SCAN+rVV10": {"on_each_member's_sign": {"agree": 3, "disagree": 0}, "on_each_pair's_order": {"agree": 3, "disagree": 0}, "mean_difference": -0.497, "mean_absolute_difference_as_percent_of_the_mean_size": 13.2, "mean_absolute_difference_in_changes_between_members_as_percent_of_their_mean_size": 8.0}, "HSE06 against r²SCAN+rVV10": {"on_each_member's_sign": {"agree": 3, "disagree": 0}, "on_each_pair's_order": {"agree": 3, "disagree": 0}, "mean_difference": 1.09, "mean_absolute_difference_as_percent_of_the_mean_size": 28.8, "mean_absolute_difference_in_changes_between_members_as_percent_of_their_mean_size": 2.8}, "dielectric-dependent hybrid against r²SCAN+rVV10": {"on_each_member's_sign": {"agree": 3, "disagree": 0}, "on_each_pair's_order": {"agree": 3, "disagree": 0}, "mean_difference": 1.48, "mean_absolute_difference_as_percent_of_the_mean_size": 39.1, "mean_absolute_difference_in_changes_between_members_as_percent_of_their_mean_size": 19.7}}}]}